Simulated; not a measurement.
{"property": "adsorption energy", "adsorbate": "H", "adsorbate_name": "hydrogen atom", "adsorbate_formula": "H", "surface": "a free monolayer of h-BN", "series": ["Adsorption of single atoms on a free monolayer of h-BN, changing the element", "Adsorption of H on layered materials, changing the material"], "definition": "The energy of the slab with one adsorbate, less those of the relaxed clean slab and the free adsorbate, so that a negative one means binding. It has no zero-point, thermal or spin–orbit term.", "method": "Plane-wave PAW DFT, with a dipole correction and Gaussian smearing of 0.01 eV, extrapolated to none. r²SCAN+rVV10 relaxed the slabs at a cutoff of 570 eV with the Γ point. rev-vdW-DF2, RPBE-D3, HSE06-D3 and ωB97M-V are self-consistent single points on those structures, at 510 eV (570 for ωB97M-V). D3 is the dftd3 library's, with zero damping for RPBE and Becke–Johnson damping for HSE06. The free adsorbate is in a box, at Γ. The DFT code's cutoffs are the middle of a smooth edge, and its single points have its search for lower electronic states. Its runs with the adsorbate are spin-polarised, with the total moment held.", "slab": "The sheet has the bulk crystal's lattice, and one atom is held so that it can't drift. Its cell has 25 B and 25 N, and one adsorbate on one side, which is 0.74 per nm².", "search": "The learned potential PET-MAD with D3 proposed poses from 64 starts and 8 further moves. DFT took a few steps in 4 trials, and went on to relax 4. The search didn't look for reactions with the surface or for sites beneath it, which may lie lower. Starts were put in contact, so a barrier may lie between the gas and a structure here.", "known_errors": "Against 9 measured energies of hydrocarbons, N₂ and CO on graphite or graphene, r²SCAN+rVV10 passed our check. It missed them by 0.01 eV on average (3% of their mean), and changes between like cases by 0.02 eV (7%). The other methods' errors in the energies were 6% in rev-vdW-DF2 and 6% in RPBE-D3. None of those adsorbates was a radical or a reactive fragment, so this case counts as unchecked. In 76 adsorptions of molecules on silicon and, less often, its oxide and nitride, mostly weak ones, the mean differences from our values corrected to CCSD(T) were 8% (0.05 eV) for r²SCAN+rVV10, 10% for rev-vdW-DF2, 12% for ωB97M-V, 15% for RPBE-D3 and 17% for HSE06-D3. In 70 random cases, two searches that were at least as thorough as this one differed by over 0.05 eV in five (by up to 1.2 eV, or about 50%), and in a sixth only one of them found a minimum with the molecule whole. So a lower structure is missed in a few per cent or more. In 25 cases, 1.3 to 2 times the area moved the energy by 0.02 eV on average (1%), and 0.19 at most. In 27 cases on nine crystalline faces, a slab half as thick again moved it by 0.01 eV on average (1%) and 0.08 at most, but on rutile TiO₂(110) the thickness moved it by up to 0.3 eV (12%).", "adsorption_energy_eV": {"r²SCAN+rVV10": -0.07, "rev-vdW-DF2": -0.07, "RPBE-D3": -0.04, "HSE06-D3": -0.03, "ωB97M-V": 0.02}, "agreement": "The functionals disagree on the sign, which is negative only in r²SCAN+rVV10, rev-vdW-DF2, RPBE-D3 and HSE06-D3. They span 0.09 eV, or 129% of r²SCAN+rVV10's value.", "the_same_from_half_of_H2_eV": {"r²SCAN+rVV10": 2.26, "rev-vdW-DF2": 2.36, "RPBE-D3": 2.25, "HSE06-D3": 2.24, "ωB97M-V": 2.38}, "in_r²SCAN+rVV10": {"geometry": {"about": "A bond here is a distance within 0.4 Å of the sum of two covalent radii, or 0.3 Å with H.", "binding": "No atom of it is within bonding distance of the surface, and it has no ordinary hydrogen bond.", "pair_that_comes_nearest_to_a_bond_ang": {"adsorbate H to surface B": 2.6}, "height_of_its_lowest_H_over_the_outermost_B_and_N_ang": 2.59, "largest_move_in_the_slab_but_for_H_ang": {"N": 0.03}, "shortest_distance_to_its_periodic_images_ang": 12.5}, "parts_of_the_energy_eV": {"straining_the_slab": 0.0, "joining_the_two_in_those_shapes": -0.07}, "rVV10's_term_within_the_whole_eV": -0.03, "bader_charges_e": {"net_on_the_adsorbate's_atoms": 0.0}, "shift_of_the_vacuum_level_on_adsorption_eV": 0.02, "moments_muB": {"free_adsorbate": 1.0, "clean_slab": 0.0, "slab_with_the_adsorbate": 1.0, "of_which_on_the_adsorbate_by_hirshfeld": 0.89}, "vibrations": {"about": "Harmonic and unscaled. The slab is fixed. Modes against the surface are rough, and those under 100 cm⁻¹ aren't listed.", "adsorbed_per_cm": [227], "change_of_zero_point_energy_on_adsorption_eV": 0.02}, "other_relaxed_structures": [{"binding": "It is bonded to 1 N of the surface.", "closest_bonds": ["adsorbate H to surface N (which had bonds to 3 B), 1.12 Å"], "energy_from_the_same_zero_eV": 0.86}], "structure": {"about": "In Å, from the slab's nearest atom, with z along the outward normal.", "cell_ang": [[12.503, 0.0, 0.0], [-6.251, 10.828, 0.0], [0.0, 0.0, 17.0]], "adsorbate": ["H 0.04 0.04 2.60"], "nearest_atoms_of_the_slab": ["B 0.00 0.00 0.00", "N 0.00 1.44 0.00", "N 1.25 -0.72 0.00", "N -1.25 -0.72 0.00", "B 1.25 2.17 0.00", "B 2.50 0.00 0.00", "B -1.25 2.17 0.00", "B 1.25 -2.17 0.00", "B -2.50 0.00 0.00", "B -1.25 -2.17 0.00", "N 2.50 1.44 0.00", "N -2.50 1.44 0.00"]}}, "orbital_levels_from_the_vacuum_eV": {"about": "A thin slab's edges differ from a thick crystal's, and may be those of either face. An empty level within 1.2 eV of the vacuum is left out.", "r²SCAN+rVV10": {"clean_slab_over_the_whole_zone": {"highest_filled": -6.03}, "free_adsorbate": {"highest_filled": -7.98}, "clean_slab_on_the_mesh": {"highest_filled": -6.44}, "with_the_adsorbate_on_the_mesh": {"highest_filled": -6.46, "lowest_empty": -2.93, "shares_of_those_on_the_adsorbate": [0.01, 0.86]}}, "HSE06": {"clean_slab_over_the_whole_zone": {"highest_filled": -6.57}, "free_adsorbate": {"highest_filled": -8.71}, "clean_slab_on_the_mesh": {"highest_filled": -7.0}, "with_the_adsorbate_on_the_mesh": {"highest_filled": -7.01, "lowest_empty": -1.64, "shares_of_those_on_the_adsorbate": [0.01, 0.71]}}}, "runs_below": "They are those on the slab with its adsorbate, and any that ran out of memory. The references' had like inputs, and are left out with their warnings. The first steps were stopped after six on purpose, which the DFT code can call a failure.", "run_times": ["search for poses with the learned potential PET-MAD-S 1.6.0 and D3 (51 atoms): 278 s on 16 vCPUs (AMD EPYC).", "r²SCAN+rVV10 first steps from several poses in the DFT code (51 atoms): 231 s on 8 vCPUs (AMD EPYC).", "r²SCAN+rVV10 relaxation, 3 runs (51 atoms): 30 to 130 s each on 8 vCPUs (AMD EPYC, Intel Xeon).", "r²SCAN+rVV10 forces at displaced structures, for vibrations, in the DFT code (51 atoms): 102 s on 8 vCPUs (AMD EPYC).", "r²SCAN+rVV10 single point, 3 runs (51 atoms): 54 to 83 s each on 8 vCPUs (AMD EPYC).", "rev-vdW-DF2 and RPBE single points (51 atoms): 33 s on 8 vCPUs (AMD EPYC).", "HSE06 single point (51 atoms): 164 s on 8 vCPUs (AMD EPYC).", "ωB97M-V single point (51 atoms): 1,275 s on 8 vCPUs (Intel Xeon)."]}